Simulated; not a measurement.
{"formula": "K5Mn2S6", "space_group": "C2/c", "property": "orbital make-up of the electronic states", "method": {"name": "r²SCAN+rVV10, with Löwdin's projections of the states", "program": "our DFT code", "known_error": "In our tests on 61 crystals, our DFT code and VASP agreed within 0.05 eV on a centre and 1 point on a share nine times in ten, but another choice of orbitals often changes a share by 10 to 60% of itself, and typically moves a centre by 0.1 eV, or by 0.3 for an early metal's d and 0.7 for a metal's p."}, "notes": ["Our DFT code projects the states on free atoms' orbitals, made orthogonal by Löwdin's method, and our own script averages over energy, so counts and shares are approximate.", "A shell's centre is the mean energy of the middle 80% of its filled states, over all its element's atoms, and its marks are the means around their 10% and 90% points. Its count includes its share of the bonds, so a formally empty shell has one too.", "Energies are from the valence-band top, and states are counted down to −12 eV, or −17 for K 3p and S 3p. A shell may have gaps between its marks, so its centre is a mean and needn't be a level. Weight in a distant band can pull a mark far out, and the centre too.", "The shares of the highest filled and the lowest empty state are means over any states that are degenerate with them. Those within 0.3 eV can differ, since a flatter band nearby can outweigh that state.", "The rest of the states lies in shells that aren't named, such as most elements' outer s, or in no orbital, as between the atoms. Most metals' empty p shells aren't projected on, so their neighbours' counts and shares take in part of that weight.", "The remaining notes are on the crystal's structure and ground state.", "r²SCAN+rVV10 can choose the wrong magnetic order, or give one to a crystal that really has none."], "caution": "The crystal's structure or ground state is in some doubt; see the notes after the results.", "structure": {"cell": {"a": 11.967, "b": 7.958, "c": 16.121, "beta": 101.13}, "sites": [["K", "4e", 0, 0.15, 0.25], ["K", "8f", 0.0489, 0.2338, 0.9986], ["K", "8f", 0.1614, 0.383, 0.7235], ["Mn", "8f", 0.2284, 0.368, 0.4307], ["S", "8f", 0.0637, 0.4684, 0.3708], ["S", "8f", 0.148, 0.028, 0.6399], ["S", "8f", 0.2055, 0.0793, 0.4331]], "relaxed_in": "r²SCAN+rVV10", "starting_structure": "a calculated one from the Alexandria database"}, "values": {"filled_shells": {"K 3p": {"electrons_per_atom": 6.0, "centre_eV": -13.61, "lower_mark_eV": -13.9, "upper_mark_eV": -13.3}, "Mn 3d": {"electrons_per_atom": 5.4, "centre_eV": -2.91, "lower_mark_eV": -4.1, "upper_mark_eV": -0.6}, "S 3p": {"electrons_per_atom": 5.0, "centre_eV": -2.32, "lower_mark_eV": -3.9, "upper_mark_eV": -0.8}}, "shares_within_0.3_eV_of_the_valence_band_top_percent": {"S 3p": 59, "Mn 3d": 35, "the rest": 6}, "shares_within_0.3_eV_of_the_conduction_band_bottom_percent": {"S 3p": 62, "Mn 3d": 34, "the rest": 5}, "shares_of_the_highest_filled_state_percent": {"S 3p": 60, "Mn 3d": 35, "the rest": 5}, "shares_of_the_lowest_empty_state_percent": {"S 3p": 60, "Mn 3d": 35, "the rest": 5}}, "ground_state": {"method": "r²SCAN+rVV10", "program": "our DFT code", "energy_above_hull_meV_per_atom": 74, "magnetic_order": "antiferromagnetic"}, "notes_on_the_results": {"notes": ["The highest energy at which K 3p holds most of the states is −13.39 eV, and the next band begins 0.35 eV above that.", "The remaining notes are on the crystal's structure and ground state.", "In its magnetic order, a distortion shifts atoms by up to 0.03 Å, which is averaged out in the structure that is given.", "Calculated moments can open a gap as narrow as this crystal's in one that is really a metal, as r²SCAN's do in TaSe₂, though a real gap may also be wider."]}, "run_times": {"this_property": ["Our DFT code, r²SCAN+rVV10 single point with density of states (52 atoms, 45 k-points, 160-point k-mesh for the density of states, spin-polarised): 23 min on 16 vCPUs (Intel Xeon)."]}}